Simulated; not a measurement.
{"material": "P-3m1 La₂O₃(0001) on Fm-3m Cu(111)", "what": "A dielectric film's permittivity, and the inverse capacitance of its ideal interface, calculated in r²SCAN+rVV10", "check_against_measurements": "The interface capacitance from this method failed its check against measurements, so it is only an ideal, abrupt interface's and shouldn't be taken for a real device's. On six measured capacitors it did worse than guessing, being about 60 m²/F too low for two of amorphous Al₂O₃, for which sapphire stood in, and from 7 too low to 9 too high for the others. The permittivities were far better than guessing, but also missed the bars that were set beforehand: the static one through a few crystals with soft modes, and the electronic one narrowly.", "cell": {"method": "Both lattices are from r²SCAN+rVV10 in VASP, and the electrode is strained to fit the film. This is the pair's smallest fit, whose faces needn't be those that would grow. The learned potential PET-MAD, with D3's dispersion, relaxed 32 placings and chose the endings and how the two lie. r²SCAN+rVV10 in our DFT code then relaxed the stack to 0.01 eV/Å, within any symmetry that it nearly had, and with the electrode's last 3 Å held where that potential left it. The DFT runs have no spin. It wasn't searched for unstable modes, and nothing tests whether the two would react.", "film": {"bulk_lattice_lengths_A": [3.924, 3.924, 6.077], "atoms": 60, "thickness_between_outer_atoms_A": 22.5, "plane_at_the_interface_before_relaxing": "3 O"}, "electrode": {"bulk_lattice_lengths_A": [3.569, 3.569, 3.569], "atoms": 35, "thickness_between_outer_atoms_A": 8.3, "plane_at_the_interface_before_relaxing": "7 Cu", "strain_in_the_plane": "+1.8% and +1.8%"}, "shortest_distance_across": "2.15 Å, from the electrode's Cu to the film's O"}, "definitions": "The permittivity is along the film's normal. For a film of thickness t, 1/C per area is t/(ε ε₀) plus this one interface's inverse capacitance, and a capacitor's other interface adds its own. t counts from where the film would begin if all its atoms had the density of its middle, and each Å by which that plane is moved into the film adds 11.29/ε m²/F. A negative value only means that the film acts thinner than t. The added oxide thickness is the same quantity in Å of SiO₂. The electrode's imperfect screening is included. A small part of that, the Fermi level's rise within its bands, was worked out from its levels outside the program. Here t counts from 1.09 Å above the electrode's highest atom. Our DFT code's own output counts t from the input's dielectric_boundary, midway between the two sides, and lacks that small part, so it prints another value.", "with_relaxed_ions": {"method": "r²SCAN+rVV10, on 5×5 k-points with 0.15 eV of Gaussian smearing. A charged sheet over the film draws in 3×10¹² electrons per cm², and the values come from a straight line through the potential's change in the film. The ions relax in its field, at 0 K, with the film free along its normal and in shear but clamped in its plane. Constant forces cancel those that the first relaxation left.", "program": "Our DFT code (PAW, 500 eV)", "known_error": "The permittivity was a median of 4% from measurements at room temperature, on 39 crystals, but four of the five measured above 30 came out 18 to 110% too high. The inverse capacitance failed its check, and in trials on about 40 stacks a thicker film, a tighter relaxation or an electrode's finer k-mesh moved it by up to 0.8 m²/F, but for one that then fell into another structure.", "errors_from_the_lines_bend_and_any_leak_alone": {"permittivity": 0.2, "inverse_capacitance_m2_per_F": 0.04}, "static_permittivity": 25.1, "inverse_interface_capacitance_m2_per_F": -0.5, "added_oxide_thickness_A": -0.2}, "with_frozen_ions": {"method": "r²SCAN+rVV10, on 5×5 k-points with 0.15 eV of Gaussian smearing. A charged sheet over the film draws in 3×10¹² electrons per cm², and the values come from a straight line through the potential's change in the film. The ions are frozen.", "program": "Our DFT code (PAW, 500 eV)", "known_error": "The permittivity was 5% too high on average, against 36 measured crystals. This inverse capacitance wasn't compared with measurements. A k-mesh twice as fine moved it by up to 0.3 m²/F on ten electrodes. VASP repeated it within 0.5 on five of the six stacks that had a value in both codes.", "errors_from_the_lines_bend_and_any_leak_alone": {"permittivity": 0.02, "inverse_capacitance_m2_per_F": 0.1}, "electronic_permittivity": 4.42, "inverse_interface_capacitance_m2_per_F": -0.3, "added_oxide_thickness_A": -0.1}, "bulk_crystal": {"method": "The dielectric response of the film's bulk crystal in r²SCAN+rVV10, along the film's normal, at 0 K and in a fixed cell", "program": "our DFT code", "known_error": "Against measurements, the electronic value was 5% too high on average (41 crystals). The static one was a median of 5% off (43), but up to 60% too high where a mode is soft, and over three times too high in rutile.", "pressure_at_this_lattice_GPa": 0.3, "static_permittivity": 24.9, "electronic_permittivity": 4.42}, "structure": {"about": "As relaxed above. The first 60 atoms are the film's.", "cell_in_the_plane_A": [[0.0, 6.797], [-5.886, -3.398]], "symbols": "O La O La O O La O La O O La O La O O La O La O O La O La O O La O La O O La O La O O La O La O O La O La O O La O La O O La O La O O La O La O Cu Cu Cu Cu Cu Cu Cu Cu Cu Cu Cu Cu Cu Cu Cu Cu Cu Cu Cu Cu Cu Cu Cu Cu Cu Cu Cu Cu Cu Cu Cu Cu Cu Cu Cu", "positions_A": "-3.92 2.26 38.75; -1.96 1.13 38.15; -3.92 0.00 36.64; -3.92 2.26 35.16; -1.96 1.13 34.50; -3.92 2.26 32.72; -1.95 1.13 32.06; -3.92 0.00 30.56; -3.92 2.26 29.08; -1.95 1.13 28.41; -3.92 2.26 26.64; -1.96 1.13 25.97; -3.92 0.00 24.48; -3.92 2.26 22.97; -1.96 1.13 22.33; -3.92 2.26 20.48; -1.93 1.11 19.89; -3.89 -0.08 18.40; -3.92 2.26 17.06; -2.01 1.18 16.30; 0.01 2.26 38.75; -3.92 4.53 38.15; -5.88 -3.40 36.64; 0.01 2.26 35.16; -3.92 4.53 34.50; 0.01 2.26 32.72; -3.92 -2.27 32.06; 0.01 0.00 30.56; 0.01 2.26 29.07; -3.92 -2.27 28.41; 0.01 2.26 26.63; -3.92 -2.27 25.97; 0.01 0.00 24.48; 0.01 2.26 23.00; -3.92 -2.27 22.33; 0.01 2.26 20.57; -3.91 -2.23 19.89; -0.07 0.02 18.40; -5.88 -1.13 16.82; -3.93 4.46 16.30; -1.96 5.66 38.75; 0.01 4.53 38.15; -1.96 3.40 36.64; -1.96 5.66 35.16; -5.88 1.13 34.50; -1.96 5.66 32.72; 0.01 4.53 32.06; -1.95 3.40 30.56; -1.96 5.66 29.07; 0.01 4.53 28.41; -1.96 5.66 26.63; 0.01 4.53 25.97; -1.96 3.39 24.48; -1.96 5.66 23.00; 0.01 4.53 22.33; -1.96 -1.13 20.58; -0.02 4.52 19.89; -1.90 3.45 18.40; -1.96 -1.13 16.84; -5.81 1.16 16.30; -4.76 -0.16 6.00; -5.04 1.29 8.00; -3.63 0.84 10.03; -4.76 -0.10 12.01; -5.13 1.26 14.26; -2.24 0.32 6.00; -2.52 1.78 8.00; -1.10 1.28 10.01; -2.22 0.35 12.02; -2.44 1.72 14.26; -3.08 4.69 6.00; -3.36 -0.65 8.00; -1.96 5.66 10.02; -3.10 4.69 12.02; -3.37 -0.61 13.95; -5.60 -2.59 6.00; -5.88 -1.13 8.00; -4.48 -1.60 10.01; -5.54 -2.62 12.01; -5.88 -1.13 13.86; -0.55 5.18 6.00; -0.83 -0.16 8.00; -5.30 2.73 10.03; -0.54 5.15 12.02; -0.80 -0.17 13.95; -1.39 2.75 6.00; -1.67 4.21 8.00; -0.29 3.71 10.01; -1.45 2.72 12.01; -1.70 4.18 13.95; -3.92 2.26 6.00; -4.20 3.72 8.00; -2.82 3.23 10.03; -3.92 2.26 12.27; -4.18 3.81 14.26"}, "run_times": ["structure search with the learned potential PET-MAD and D3 (95 atoms): 138 s on 16 vCPUs (AMD EPYC).", "r²SCAN+rVV10 relaxation of the stack in our DFT code (95 atoms): 375 s on 16 vCPUs (AMD EPYC).", "r²SCAN+rVV10 gating of the stack with frozen ions in our DFT code (95 atoms): 386 s on 16 vCPUs (AMD EPYC).", "r²SCAN+rVV10 gating of the stack with relaxed ions in our DFT code (95 atoms): 942 s on 32 vCPUs (AMD EPYC).", "r²SCAN+rVV10 dielectric response of the bulk crystal in our DFT code (5 atoms): 27 s on 16 vCPUs (AMD EPYC)."]}